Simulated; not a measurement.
{"formula": "AgCuGa2Se4", "space_group": "I-4", "property": "point defect", "of": {"defect": "Ni on Cu's site"}, "method": {"name": "r²SCAN supercell at one k-point, searched from several starting structures in PBEsol, corrected for its size, and set against HSE06's band edges", "program": "VASP 6.6.1, with our DFT code for the band edges and the permittivity, and pydefect 0.10.1 for the correction", "known_error": "Twenty-nine levels of Ti to Cu, nearly all in tetrahedral semiconductors, were 0.2 eV from measured ones on average, but both in gaps of over 3.5 eV were 0.8 too high; formation energies were 0.5 eV off for Schottky and Frenkel pairs, nearly all in halides, and a like calculation of neutral oxygen vacancies was 0.8 eV off."}, "notes": ["Charges from +3 to −1 were calculated, in a supercell of 48 atoms whose images lie 10.7 Å apart. There, at one mean-value k-point, away from Γ, VASP relaxed 23 defect structures with PBEsol, and then, with r²SCAN, the best at each charge that the defect held. A relaxation stops, often at its first step in the second functional, once it is predicted to gain under 4 meV more in the first or 8 meV in the second, and that gain is counted. One that runs out of steps may have up to 50 meV left. The size correction (after Kumagai and Oba) uses a static permittivity of 11.4 to 11.9 by axis.", "Where Ni has a partly filled d or f shell, its levels are less sure, since r²SCAN misplaces such a shell.", "Only the nearest neighbours are listed, so longer bonds may be left out.", "The remaining notes are on the crystal's structure and ground state.", "r²SCAN puts Cu's and Ag's filled d levels too high, so such a compound's gap is typically 0.6 to 1.1 eV too narrow, and can close."], "caution": "Some of these results are doubtful; see the notes after them.", "structure": {"cell": {"a": 5.785, "c": 11.144}, "sites": [["Ag", "2a", 0, 0, 0], ["Cu", "2c", 0, 0.5, 0.25], ["Ga", "2b", 0, 0, 0.5], ["Ga", "2d", 0, 0.5, 0.75], ["Se", "8g", 0.2352, 0.2361, 0.3682]], "relaxed_in": "r²SCAN", "starting_structure": "a calculated one from the Materials Project"}, "values": {"host_band_gap_eV": 1.31, "stable_charges": [1, 0], "transition_levels": [{"charges": "+1/0", "above_valence_band_eV": 0.61, "below_conduction_band_eV": 0.69}], "formation_energy_with_fermi_level_at_valence_band_top_eV": {"+1": -0.17, "0": 0.44, "-1": 2.09}, "formation_energy_with_fermi_level_in_mid_gap_eV": 0.44, "growth_for_these_energies": {"favours_the_defect": "most", "chemical_potentials_from_elements_at_0_K_eV": {"Ni": -0.16, "Cu": -0.21}, "in_equilibrium_with": ["the phases into which the crystal would decompose, in its place", "solid CuGaSe₂ from the Materials Project", "solid Ni₅GaSe₂ (structure by analogy)", "solid NiGa₂Se₄ from our own calculations"]}, "unpaired_electrons": {"+1": 2, "0": 1}, "capture_of_a_carrier": {"charge_before": 1, "captures": "electron", "zero_phonon_line_eV": 0.7, "relaxation_energy_eV": 0.14, "mean_phonon_energy_meV": 20, "huang_rhys_factor": 7.1, "classical_barrier_to_nonradiative_capture_eV": 0.53, "emission_peak_if_radiative_eV": 0.55, "emission_width_at_300_K_eV": 0.21}}, "ground_state": {"method": "r²SCAN", "program": "our DFT code", "energy_above_hull_meV_per_atom": 11, "magnetic_order": "none"}, "notes_on_the_results": {"notes": ["Aligned by the mean electrostatic potential, HSE06's valence-band top lies 0.52 eV below r²SCAN's, and its conduction-band bottom 0.22 eV above r²SCAN's, whose gap is 0.56 eV with the supercell's settings. Unless it is said below, a deep level stays put while those edges move, so its depth changes by that edge's shift.", "No negative state was found to be stable in the gap (though the crossing (0/−1) lies only 0.34 eV inside the conduction band).", "At a charge of +1, with two unpaired electrons and 73% of the atoms' spin on one Ni, it has 4 Se at 2.40 to 2.44 Å, where Cu had 4 Se at 2.43 Å. At a charge of 0, with one unpaired electron and 89% of the atoms' spin on one Ni, it has 4 Se at 2.40 Å, where Cu had 4 Se at 2.43 Å.", "These energies put the crystal 11 meV per atom above its competing phases of other formulas, which is within the functional's error, so it is taken as level with them, which narrows the chemical potentials' range or fixes them.", "At a charge of +1 the defect can capture an electron from the conduction-band bottom, which frees 0.70 eV. The atoms then move, by 2.1 amu^½ Å in mass-weighted distance, and give 0.14 eV to phonons, so the emission peaks at 0.55 eV. Of that relaxation, 0.04 eV is the correction for the cell's size, mostly for the ions' polarisation beyond it. The motion and its forces are only those within the cell. By the forces that set off that motion, the phonons' mean energy is 20 meV, and so the Huang–Rhys factor is 7.1. That makes the band 0.13 eV wide at half its height in the cold, and 0.21 eV at 300 K. The two states' parabolas cross 0.53 eV up, which is the classical barrier to capture without light. Any error in HSE06's gap passes into these energies. Stiff modes rule the phonons' mean energy, so the Huang–Rhys factor is a lower bound. This isn't the light of a transition within Ni's own d or f shells, which wasn't calculated. In our tests in GaN, this method's emission peaks were 0.15 to 0.9 eV too low.", "With the Fermi level at the valence-band top, the formation energy is 2.50 eV at a charge of +3. By these runs that charge is never stable, and in a larger cell the defect may not keep it.", "With the Fermi level less than 0.17 eV above the valence-band top its energy is below zero, so it would form until it had pushed the Fermi level back."]}, "run_times": {"this_property": ["Our DFT code, r²SCAN single point (8 atoms, 4×4×4 k-mesh): 13 s on 4 vCPUs (Intel Xeon).", "Our DFT code, HSE06 single point with band energies (8 atoms, 75 k-points, bands at 1 k-point): 63 s on 16 vCPUs (Intel Xeon).", "Our DFT code, r²SCAN single point with band energies (8 atoms, 5×5×5 k-mesh, bands at 4 k-points): 13 s on 4 vCPUs (Intel Xeon).", "Our DFT code, r²SCAN DFPT Γ-point phonons, permittivity and Born charges with their ground state (8 atoms, 200 k-points, further k-points of its own for the field's response): 2.5 min on 16 vCPUs (AMD EPYC).", "pydefect, finite-size charge corrections, 26 runs: 1 to 3 s each on 4 vCPUs (AMD EPYC), summing to 56 s.", "Its runs, timed or not, include those on the perfect crystal, and any on an element, but not those behind its hull of competing phases."]}}